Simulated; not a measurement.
{"formula": "LiAgThSe3", "space_group": "Cmcm", "property": "spin–orbit splittings at the band edges", "method": {"name": "r²SCAN with spin–orbit coupling", "program": "dft", "known_error": "In our tests on 11 semiconductors with no atom heavier than tellurium, r²SCAN's split-off energies were typically 5% under the measured ones (in Carrier and Wei, arXiv:cond-mat/0403409), while its gaps are usually too narrow, and its spin splittings have had only one test against measurement (Sakano et al., arXiv:1205.3005)."}, "notes": ["The bands, and so the gap, were made self-consistent with spin–orbit coupling, with no atom moved.", "The crystal has an inversion, which with time reversal keeps every level twofold, so no band's spins are split.", "Coordinates of k are in the reciprocal axes of the conventional cell.", "The remaining notes are on the crystal's structure and ground state.", "r²SCAN+rVV10 puts Cu's and Ag's filled d levels too high, so such a compound's gap is typically 0.6 to 1.1 eV too narrow, and can close."], "structure": {"cell": {"a": 4.193, "b": 13.064, "c": 10.99}, "sites": [["Li", "4c", 0, 0.2579, 0.25], ["Ag", "4c", 0, 0.5254, 0.25], ["Th", "4a", 0, 0, 0], ["Se", "4c", 0, 0.9003, 0.25], ["Se", "8f", 0, 0.3553, 0.563]], "relaxed_in": "r²SCAN+rVV10", "starting_structure": "a calculated one from the Open Quantum Materials Database"}, "values": {"r²SCAN_gap_without_the_coupling_eV": 2.14, "r²SCAN_gap_with_the_coupling_eV": 2.09, "valence_top_at": "Γ", "conduction_bottom_at": "zone-boundary point k = (0, 1, 0)", "valence_split_off_energy_eV": 0.17, "valence_spin_splitting_meV": 0, "valence_spin_splitting_coefficient_α_eV_Å": 0, "conduction_spin_splitting_meV": 0, "conduction_spin_splitting_coefficient_α_eV_Å": 0}, "ground_state": {"method": "r²SCAN+rVV10", "program": "dft", "energy_above_hull_meV_per_atom": 88, "magnetic_order": "none"}, "notes_on_the_results": {"notes": ["Without the coupling, the valence edge at Γ has three levels within 285 meV. With it, the second pair of levels there lies 240 meV lower than the first, and the third 375 meV lower. That fits one threefold level which the crystal field has split, with a split-off energy of 174 meV, though the levels' orbitals weren't examined.", "Without the coupling, the conduction edge isn't a threefold level that lies clear of the other bands, so it gets no split-off energy."]}, "run_times": {"this_property": ["r²SCAN single point, 2 runs (12 atoms): 10 s (48 k-points) and 20 s (144 k-points) on 4 vCPUs (Intel Xeon).", "r²SCAN single point with band energies, 2 runs (12 atoms, 48 k-points): 16 s (bands at 13 k-points) and 23 s (bands at 52 k-points) on 4 vCPUs (Intel Xeon).", "r²SCAN+SOC single point with band energies (12 atoms, 48 k-points, with a search for the band edges over many further k-points): 43 s on 16 vCPUs (Intel Xeon).", "Together these used 16 vCPU-minutes."]}}